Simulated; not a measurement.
{"formula": "Sc8ZnC4", "space_group": "C2/m", "property": "magnetic ground state among collinear orders", "method": {"name": "r²SCAN", "program": "dft", "known_error": "On metals with no moment on V to Ni or in an f shell in our tests, it told rightly whether a magnet has a net moment or is an antiferromagnet in 4 of 7, gave moments to 7 of 18 that have no magnetic order, and made weak magnets' moments several times too large. Its competing phases and elements may have used any of our builds. Put on one zero, their energies agreed within 0.13 meV per atom in nine of ten, but about one magnetic run in fifty ended in another state."}, "notes": ["The moments are spins alone, and a site's is that within a sphere whose radius is about 0.4 of its atom's shortest bond.", "A label such as Sc1 counts that element's sites, in the structure's order.", "The polarisation is averaged over about 0.1 eV."], "caution": "Some of these results are doubtful; see the notes after them.", "structure": {"cell": {"a": 16.116, "b": 3.356, "c": 11.146, "beta": 132.57}, "sites": [["Sc", "4i", 0.0429, 0, 0.7261], ["Sc", "4i", 0.3024, 0, 0.9412], ["Sc", "4i", 0.3417, 0, 0.6634], ["Sc", "4i", 0.3592, 0, 0.4027], ["Zn", "2a", 0, 0, 0], ["C", "4i", 0.1486, 0, 0.4663], ["C", "4i", 0.3321, 0, 0.1732]], "relaxed_in": "r²SCAN", "starting_structure": "a calculated one from the Alexandria database"}, "values": {"magnetic_order": "ferromagnetic", "kind_of_order_is_decided_in_this_method": true, "net_moment_μB_per_formula_unit": 1.21, "magnetisation_T": 0.064, "site_moments_μB": {"Sc1": 0.03, "Sc2": 0.07, "Sc3": 0.07, "Sc4": 0.07, "Zn": -0.07}, "spin_polarisation_at_fermi_level_percent": 25, "list_of_orders": [{"order": "parallel spins", "energy_meV_per_magnetic_atom": 0}, {"order": "no moments", "energy_meV_per_magnetic_atom": 8.5}]}, "ground_state": {"method": "r²SCAN", "program": "dft", "energy_above_hull_meV_per_atom": 72}, "notes_on_the_results": {"notes": ["By their coarse meshes of k-points, the list's energies can be several meV off.", "DFT often gives a metal weak moments that the real one lacks, so this one's may not be real.", "This is the lowest state found from ten collinear starts. The list's distances and energies, per magnetic atom, are from rougher runs with fewer k-points, on the structure relaxed from parallel spins. With the two compared states relaxed and with the full k-points, the best other state lies 6.5 meV per magnetic atom higher. The atoms that count as magnetic here are 3/4 of the Sc and all of the Zn."]}}